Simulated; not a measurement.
{"property": "adsorption energy beyond DFT", "adsorbate": "HCl", "adsorbate_name": "hydrogen chloride", "adsorbate_formula": "HCl", "surface": "TiN(111), with a full layer of O in the places of the next N", "series": ["Adsorption of the hydrides of Si, P, S and Cl on TiN(111), with a full layer of O in the places of the next N, changing the element", "Adsorption of the hydrogen halides on TiN(111), with a full layer of O in the places of the next N, changing the halogen", "Adsorption of chlorinating gases on TiN(111), with a full layer of O in the places of the next N, changing the gas", "Adsorption of HCl on TiN(111), changing how the surface is ended"], "definition": "The energy of the slab with one adsorbate, less those of the relaxed clean slab and the free adsorbate, so that a negative one means binding. It has no zero-point, thermal or spin–orbit term.", "slab": "The slab was cut from the bulk crystal, with 7 atomic layers, of which 4 are Ti. The lowest 3 are held at the bulk's places. A held layer of O covers its back. Its cell has 48 Ti, 36 N and 24 O, and one adsorbate on one side, which is 1.08 per nm².", "structures": "A value beyond DFT is from single points on r²SCAN+rVV10's lattice and structures, and not at its own minimum. The structure with the adsorbate is the lowest found in which it stays whole, from poses that learned potentials proposed. No atom of it is within bonding distance of the surface. It donates 1 hydrogen bond.", "methods": {"RPA": "Exact exchange and the RPA's correlation on PBEsol's orbitals, with PAW, cutoffs of 570 eV for the orbitals and 200 eV for the response, and the DFT code's own corrections for that cutoff and for the mesh. It takes the whole slab, without spin, in a cell 26 Å high, with a shifted 2×2 mesh, and the free adsorbate in a box. The slab has Fermi–Dirac smearing of 0.1 eV.", "the functionals": "Plane-wave PAW DFT, with a dipole correction and Gaussian smearing of 0.2 eV, extrapolated to none. r²SCAN+rVV10 relaxed the slabs at a cutoff of 570 eV with a shifted 2×2 mesh, and their energies are single points with a shifted 3×3 mesh. rev-vdW-DF2 and vdW-DF2 each relaxed the lowest structure and its references again, with no search of its own (so a looser form may be lower in it) and with the slab scaled to its own lattice, at 510 eV (570 for vdW-DF2). The free adsorbate is in a box, at Γ with 0.01 eV of smearing. The DFT code's cutoffs are the middle of a smooth edge, and its single points have its search for lower electronic states. The slab's runs have no spin."}, "known_errors": {"beyond DFT": "This sort of face and adsorbate is unchecked against measurements. In tests of convergence alone, a finer mesh or a higher response cutoff moved the RPA by 0.01 eV (1%) on average.", "the functionals": "This sort of face wasn't checked against measurements. On others r²SCAN+rVV10 mostly bound small adsorbates too strongly, with mean errors of 23% for atoms, radicals and CO on bare metals, 31% for other molecules there and 41% on bare conducting compounds. Against the RPA on its own structures, on Cu, Ru, Mo and TiN, r²SCAN+rVV10 bound molecules more strongly by 0.42 eV on average (44%, in 38 cases), and atoms and radicals by 0.45 eV (12%, in 17). rev-vdW-DF2 did so by 21% and 13%. In 70 random cases, two searches that were at least as thorough as this one differed by over 0.05 eV in five (by up to 1.2 eV, or about 50%), and in a sixth only one of them found a minimum with the molecule whole. So a lower structure is missed in a few per cent or more. In 25 cases, 1.3 to 2 times the area moved the energy by 0.02 eV on average (1%), and 0.19 at most. On ten metallic faces two more held layers moved CO's and O's energies by 0.06 eV on average (2%), and by 0.13 at most."}, "notes": ["The full, ordered layer is an idealised ending."], "adsorption_energy_eV": {"RPA": -0.13, "r²SCAN+rVV10": -0.19, "rev-vdW-DF2": -0.17, "vdW-DF2": -0.19}, "agreement": "All the methods agree on the sign.", "structure": {"about": "In Å, from the slab's nearest atom, with z along the outward normal.", "cell_ang": [[10.347, 0.0, 0.0], [-5.174, 8.961, 0.0], [0.0, 0.0, 26.0]], "adsorbate": ["Cl -0.34 -1.10 3.03", "H -0.16 -0.48 1.91"], "nearest_atoms_of_the_slab": ["O 0.00 0.00 0.00", "O 0.00 -2.99 -0.02", "Ti 0.87 -1.49 -0.96", "O -2.59 -1.50 -0.02", "Ti -1.72 0.01 -0.96", "O 2.59 -1.49 -0.02", "Ti 0.87 1.50 -0.95", "O -2.59 1.49 -0.02", "O 2.59 1.49 -0.02", "O 0.00 2.99 -0.02"]}, "run_times": ["the RPA on PBEsol's orbitals, in the DFT code, 3 runs (2 to 110 atoms): 21 to 195 s each on one H200."]}